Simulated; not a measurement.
{"formula": "CaMg2Ni9", "space_group": "R-3m", "property": "pair of antisites", "of": {"defect": "Ca and Mg on each other's sites", "charge": 0}, "method": {"name": "r²SCAN supercell, relaxed in a fixed cell", "program": "dft", "known_error": "It wasn't checked against measurement; in our tests larger cells changed it by up to 0.52 eV, and may change it by more where the two atoms aren't neighbours or leave their sites."}, "notes": ["Two nearby atoms of unlike elements, from among Ca, Mg and Ni, were exchanged in a ferromagnetic supercell of 48 atoms that repeats every 9.6 Å, and all atoms were relaxed in the fixed cell.", "An element's sites are numbered in the order in which the structure lists them.", "The remaining notes are on the crystal's structure and ground state.", "r²SCAN can give a metal moments that are too large, or that the real one lacks, and can choose the wrong order."], "structure": {"cell": {"a": 4.821, "c": 23.338}, "sites": [["Ca", "3a", 0, 0, 0], ["Mg", "6c", 0, 0, 0.1434], ["Ni", "3b", 0, 0, 0.5], ["Ni", "6c", 0, 0, 0.3336], ["Ni", "18h", 0.1654, 0.8346, 0.2491]], "relaxed_in": "r²SCAN", "starting_structure": "a calculated one from the Materials Project"}, "values": {"energy_to_exchange_two_nearby_atoms_eV": 0.56}, "ground_state": {"method": "r²SCAN", "program": "dft", "energy_above_hull_meV_per_atom": 0, "magnetic_order": "ferromagnetic"}, "notes_on_the_results": {"notes": ["The cheapest pair that stays exchanged is Ca–Mg (3.35 Å), whose exchange takes 0.56 eV.", "The mean distance to the atoms that were nearest to each site goes from 3.00 to 2.98 Å with Mg on Ca's site (18 Ni, which end at 2.65 to 3.30 Å) and from 2.84 to 2.90 Å with Ca on Mg's site (3 Mg and 12 Ni, which end at 2.79 to 3.08 Å). Those atoms are each site's nearest before the swap, and needn't be so afterwards.", "It changes the crystal's net moment by −0.21 μB.", "A learned potential (PET-OMat) gave DFT its first guesses, and found no other low minimum by pushing the atoms around this pair, leaving aside any in which it goes back. Also relaxed: Mg–Ni2 (4.44 Å), 1.01 eV higher; Ca–Ni2 (5.57 Å) from a pushed guess, 2.84 eV higher; Ca–Ni2 (5.57 Å) from its first guess, 2.88 eV higher; Ca–Ni3 (4.62 Å), 3.24 eV higher; Ca–Ni3 (4.60 Å) from its first guess, 3.31 eV higher; Ca–Ni3 (4.60 Å) from a pushed guess, 3.54 eV higher. Part of that comparison is only on the relaxation's coarser k-points. Ca–Ni2 (2.78 Å) and Ca–Ni3 (3.11 Å) don't count, since on relaxing one of the two atoms goes back to its own site. Further pairs were relaxed only with that potential, which puts Mg–Ni2 (4.36 Å), Mg–Ni2 (4.35 Å), Mg–Ni3 (2.78 Å) and 3 more higher, though it can misrank them."]}, "run_times": {"this_property": ["The learned potential PET-OMat, relaxations of a supercell with an antisite pair, 2 runs (48 atoms): 34 s (10 defect positions) and 45 s (3 defect positions) on 16 vCPUs (AMD EPYC).", "r²SCAN relaxation in a fixed cell, 11 runs (48 atoms, 3×3×3 k-mesh, spin-polarised): from 41 s (4 steps) to 6.5 min (12 steps) on 16 vCPUs (AMD EPYC), summing to 25 min.", "r²SCAN single point, 14 runs (spin-polarised): from 28 s (12 atoms, 864 k-points) to 3.1 min (48 atoms, 6×6×6 k-mesh) on 16 vCPUs (AMD EPYC), summing to 22 min.", "r²SCAN single point (12 atoms, 108 k-points, spin-polarised): 14 s on 4 vCPUs (AMD EPYC).", "Together these used 13 vCPU-hours.", "Its runs, timed or not, include those on the perfect crystal."]}}